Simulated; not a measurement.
{"formula": "KMgPO4·H2O", "space_group": "Pmn2_1", "property": "spin–orbit splittings at the band edges", "method": {"name": "r²SCAN with spin–orbit coupling", "program": "dft", "known_error": "In our tests on 11 semiconductors with no atom heavier than tellurium, r²SCAN's split-off energies were typically 5% under the measured ones (in Carrier and Wei, arXiv:cond-mat/0403409), while its gaps are usually too narrow, and its spin splittings have had only one test against measurement (Sakano et al., arXiv:1205.3005)."}, "notes": ["The bands, and so the gap, were made self-consistent with spin–orbit coupling, with no atom moved.", "Coordinates of k are in the reciprocal axes of the conventional cell.", "The remaining notes are on the crystal's structure and ground state.", "The gap in r²SCAN is typically 20 to 30% too narrow, by our tests."], "structure": {"cell": {"a": 5.575, "b": 8.227, "c": 4.753}, "sites": [["K", "2a", 0, 0.0414, 0], ["Mg", "2a", 0, 0.4831, 0.1261], ["H", "4b", 0.1394, 0.3017, 0.5499], ["P", "2a", 0, 0.7105, 0.5575], ["O", "2a", 0, 0.2887, 0.4278], ["O", "2a", 0, 0.6798, 0.8748], ["O", "2a", 0, 0.8915, 0.4952], ["O", "4b", 0.2204, 0.6239, 0.4174]], "relaxed_in": "r²SCAN", "starting_structure": "a measured one from the Crystallography Open Database"}, "values": {"r²SCAN_gap_without_the_coupling_eV": 5.85, "r²SCAN_gap_with_the_coupling_eV": 5.84, "valence_top_at": "near k = (0.25, 0, 0.33)", "conduction_bottom_at": "Γ", "valence_spin_splitting_meV": 4, "conduction_spin_splitting_meV": 0, "conduction_spin_splitting_coefficient_α_eV_Å": "under 0.05"}, "ground_state": {"method": "r²SCAN", "program": "dft", "energy_above_hull_meV_per_atom": 0, "magnetic_order": "none"}, "notes_on_the_results": {"notes": ["Without the coupling, neither edge is a threefold level that lies clear of the other bands, so no split-off energy is given.", "Spins at the valence edge: the band's two branches lie 4.4 meV apart. The edge is a valley away from the k-points at which time reversal makes them meet, so it has no linear coefficient.", "Spins at the conduction edge: the band's two branches lie within 1 meV of each other. Near Γ they have no splitting that is linear in k, or one with a coefficient under 0.05 eV Å."]}, "run_times": {"this_property": ["r²SCAN+SOC single point with band energies (20 atoms, 48 k-points, with a search for the band edges over many further k-points): 49 s on 16 vCPUs (AMD EPYC)."]}}